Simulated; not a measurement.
{"formula": "KLiInF5", "space_group": "C2/c", "property": "Bader charges", "method": {"name": "r²SCAN, with Bader's analysis of the density", "program": "our DFT code", "known_error": "In our tests on over 100 crystals, our DFT code's and VASP's mean charges of an element differed by 0.01 e in the median, and by about 0.3 e at most, in perchlorates, where our DFT code's match a calculation with all the electrons."}, "notes": ["A Bader charge is not an oxidation state: in a salt it's usually smaller, and in an alloy it also counts how the atoms share the space.", "Our own script averages the atoms' charges, and gives any maximum of the density on a bond between two like atoms of a non-metal or metalloid to those atoms.", "The remaining notes are on the crystal's structure and ground state.", "The gap of a halide in r²SCAN is typically 25 to 35% too narrow, by our tests."], "values": {"mean_charges_e": {"K": 0.91, "Li": 0.92, "In": 2.2, "F": -0.8}, "mean_basin_volumes_Å3": {"K": 20.1, "Li": 3.1, "In": 11.1, "F": 17.6}}, "structure": {"cell": {"a": 7.118, "b": 9.656, "c": 7.87, "beta": 113.64}, "sites": [["K", "4e", 0, 0.34, 0.25], ["Li", "4e", 0, 0.6888, 0.25], ["In", "4a", 0, 0, 0], ["F", "4e", 0, 0.073, 0.25], ["F", "8f", 0.096, 0.196, 0.6084], ["F", "8f", 0.1991, 0.4343, 0.9104]], "relaxed_in": "r²SCAN", "starting_structure": "a calculated one from the Alexandria database"}, "ground_state": {"method": "r²SCAN", "program": "our DFT code", "energy_above_hull_meV_per_atom": 13, "magnetic_order": "none"}, "run_times": {"this_property": ["Our DFT code, r²SCAN single point with Bader charges (16 atoms, 160 k-points): 5 s on 16 vCPUs (AMD EPYC)."]}}